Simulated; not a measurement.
{"property": "adsorption energy beyond DFT", "adsorbate": "RuCp2", "adsorbate_name": "bis(cyclopentadienyl)ruthenium", "adsorbate_formula": "C10H10Ru", "surface": "α-cristobalite SiO₂(101) with 4.9 single silanols per nm²", "series": ["Adsorption of compounds of Ru on α-cristobalite SiO₂(101) with 4.9 single silanols per nm², changing the ligands", "Adsorption of the compounds MCp2 on α-cristobalite SiO₂(101) with 4.9 single silanols per nm², changing the central atom M", "Adsorption of RuCp2 on hydroxylated crystalline oxides, changing the oxide", "Adsorption of RuCp2 on hydroxylated SiO₂, changing its form and face", "Adsorption of RuCp2 on the metals, nitrides and oxides that meet in selective deposition, changing the surface", "Adsorption of RuCp2 on α-cristobalite SiO₂(101), changing how the surface is ended"], "definition": "The energy of the slab with one adsorbate, less those of the relaxed clean slab and the free adsorbate, so that a negative one means binding. It has no zero-point, thermal or spin–orbit term.", "slab": "The slab was cut from the bulk crystal, with two sheets of tetrahedra. Its lowest layers are held at the bulk's places, and their cut bonds are capped with H. Its top was annealed with the learned potential PET-MAD-S 1.6, and r²SCAN+rVV10 then chose among several forms. Its cell has 64 O, 32 Si and 16 H, and one adsorbate on one side, which is 0.61 per nm².", "structures": "A value beyond DFT is from single points on r²SCAN+rVV10's lattice and structures, and not at its own minimum. The structure with the adsorbate is the lowest found in which it stays whole, from poses that learned potentials proposed. No atom of it is within bonding distance of the surface, and it has no ordinary hydrogen bond.", "methods": {"RPA": "Exact exchange and the RPA's correlation on PBEsol's orbitals, with PAW, cutoffs of 570 eV for the orbitals and 200 eV for the response, and the DFT code's own corrections for that cutoff and for the mesh. It takes the whole slab, without spin, in a cell 24 Å high, with the Γ point, and the free adsorbate in a box. rSE adds renormalised single excitations.", "CCSD(T)-corrected": "The slab's value in RPA+rSE, plus CCSD(T)'s less RPA+rSE's on the slab's atoms that lie round the adsorbate, which are cut alike from the clean slab. With H on their 10 cut bonds they make a cluster of 2 separate pieces, H12O8Si5 and H2O. CCSD(T) is MP2, extrapolated from triple- and quadruple-zeta sets with half of the counterpoise correction, plus its difference from MP2 in the smaller set, with frozen cores, frozen natural orbitals and a tolerance of 1 meV. The sets are correlation-consistent, with diffuse functions on O, and core–valence ones on Ru, with a pseudopotential past Ni. The cluster's RPA is extrapolated like its MP2, and its functionals take the larger set.", "the functionals": "Plane-wave PAW DFT, with a dipole correction and Gaussian smearing of 0.01 eV, extrapolated to none. r²SCAN+rVV10 relaxed the slabs at a cutoff of 570 eV with the Γ point. rev-vdW-DF2, RPBE-D3, HSE06-D3 and ωB97M-V are self-consistent single points on those structures, at 510 eV (570 for ωB97M-V). D3 is the dftd3 library's, with zero damping for RPBE and Becke–Johnson damping for HSE06. The free adsorbate is in a box, at Γ, relaxed from a conformer that the learned potential OrbMol chose. The DFT code's cutoffs are the middle of a smooth edge, and its single points have its search for lower electronic states. The slab's runs have no spin, and that with the adsorbate was tested for a magnetic state."}, "known_errors": {"beyond DFT": "This sort of face and adsorbate is unchecked against measurements. Against 14 measured energies of small molecules on hydroxylated silica, CCSD(T)-corrected erred by 0.43 eV (79%) on average, nearly all by binding too strongly, which missed our marks; r²SCAN+rVV10 erred by 0.51 eV (95%) in the same cases. All but one set a powder against the best site of one patch of glass, which is a hollow or a strained Si. In tests of convergence alone, a finer mesh or a higher response cutoff moved the RPA by 0.01 eV (1%) on average. A larger cluster moved the corrected value by 0.01 eV (1%). It also keeps the difference between RPA+rSE in plane waves and in Gaussians, which was 0.02 eV (2%) on average and 0.09 eV at most.", "the functionals": "Against 14 measured energies of small molecules on hydroxylated silica, r²SCAN+rVV10 failed our check. It missed them by 0.51 eV on average (95% of their mean), mostly binding too strongly, and changes between like cases by 0.30 eV (326%). The other methods' errors in the energies were 83% in rev-vdW-DF2, 78% in RPBE-D3, 101% in HSE06-D3 and 93% in ωB97M-V. All but one of those cases set a powder against the best site of a small patch of glass, which has deep hollows and strained Si. They leave out additions across a Si–O bond, by a rule made after the first results. On quartz, the one crystal, r²SCAN+rVV10's error was 5%. None of those adsorbates had Ru. In 76 adsorptions of molecules on silicon and, less often, its oxide and nitride, mostly weak ones, the mean differences from our values corrected to CCSD(T) were 8% (0.05 eV) for r²SCAN+rVV10, 10% for rev-vdW-DF2, 12% for ωB97M-V, 15% for RPBE-D3 and 17% for HSE06-D3. In 70 random cases, two searches that were at least as thorough as this one differed by over 0.05 eV in five (by up to 1.2 eV, or about 50%), and in a sixth only one of them found a minimum with the molecule whole. So a lower structure is missed in a few per cent or more. In 25 cases, 1.3 to 2 times the area moved the energy by 0.02 eV on average (1%), and 0.19 at most. In 27 cases on nine crystalline faces, a slab half as thick again moved it by 0.01 eV on average (1%) and 0.08 at most, but on rutile TiO₂(110) the thickness moved it by up to 0.3 eV (12%)."}, "doubts": ["Some of these results are doubtful; see the notes after them."], "adsorption_energy_eV": {"CCSD(T)-corrected": -0.68, "RPA+rSE": -0.74, "RPA": -0.64, "r²SCAN+rVV10": -0.81, "rev-vdW-DF2": -0.69, "RPBE-D3": -0.73, "HSE06-D3": -0.86, "ωB97M-V": -0.85}, "agreement": "All the methods agree on the sign.", "by_how_much_each_binds_more_than_that_CCSD(T)_value_percent": {"RPA+rSE": 9, "RPA": -6, "r²SCAN+rVV10": 19, "rev-vdW-DF2": 1, "RPBE-D3": 7, "HSE06-D3": 26, "ωB97M-V": 25}, "parts_of_RPA+rSE_eV": {"without_correlation": 0.34, "RPA_correlation": -0.98, "single_excitations": -0.1}, "the_cluster": {"adsorption_energy_on_it_alone_eV": {"r²SCAN+rVV10": -0.69, "ωB97M-V": -0.69, "Hartree–Fock": 0.21, "MP2": -0.71, "RPA": -0.55, "RPA+rSE": -0.7, "CCSD(T)": -0.64}, "the_slab's_CCSD(T)_value_with_r²SCAN+rVV10_in_place_of_RPA+rSE_eV": -0.76, "whole_counterpoise_correction_of_extrapolated_MP2_eV": 0.032, "largest_T1_diagnostic": 0.021, "structure": {"about": "In Å, with z along the outward normal. The cluster's last 10 H are its caps.", "adsorbate": ["Ru 0.00 0.00 0.00", "C -2.00 0.73 0.47", "C -1.94 -0.67 0.73", "C -1.65 -1.33 -0.51", "C -1.53 -0.33 -1.52", "C -1.75 0.94 -0.92", "H -2.22 1.50 1.20", "H -2.08 -1.15 1.68", "H -1.52 -2.40 -0.65", "H -1.33 -0.52 -2.57", "H -1.78 1.89 -1.43", "C 1.51 -0.60 1.44", "C 1.52 0.82 1.34", "C 1.87 1.16 -0.01", "C 2.07 -0.05 -0.73", "C 1.85 -1.14 0.16", "H 1.28 -1.17 2.33", "H 1.31 1.52 2.13", "H 2.01 2.16 -0.39", "H 2.36 -0.14 -1.77", "H 1.92 -2.19 -0.09"], "cluster": ["Si 1.36 -1.58 -4.67", "Si -2.35 1.60 -4.75", "O -0.90 0.92 -4.61", "O 1.45 -0.03 -4.22", "Si 0.61 1.36 -4.21", "O -2.25 -2.53 -4.18", "Si -0.94 -3.41 -3.83", "Si -4.65 -0.15 -3.79", "O 0.33 -2.40 -3.74", "O -3.39 0.88 -3.76", "O 0.68 2.12 -2.78", "O 4.58 -1.14 -2.74", "H 0.48 1.59 -1.98", "H 5.44 -1.24 -2.32", "O -1.25 -4.15 -2.41", "O -4.90 -0.76 -2.31", "H -1.00 -5.08 -2.35", "H -4.13 -0.95 -1.76", "H 0.92 -1.74 -6.09", "H 2.72 -2.14 -4.47", "H -2.85 1.42 -6.14", "H -2.19 3.04 -4.39", "H 1.17 2.31 -5.20", "H -2.95 -2.52 -4.83", "H -0.74 -4.42 -4.89", "H -4.44 -1.20 -4.82", "H -5.90 0.57 -4.14", "H 4.47 -1.55 -3.60"]}}, "notes_on_the_results": {"doubts": ["CCSD(T)'s value moves by 0.07 eV if r²SCAN+rVV10 takes RPA+rSE's place, so it is less sure than usual."]}, "run_times": ["r²SCAN+rVV10 and ωB97M-V on capped clusters or the free adsorbate, in a quadruple-zeta basis, in the DFT code (49 atoms): 12 s on one H200.", "r²SCAN+rVV10 and ωB97M-V on capped clusters or the free adsorbate, in a quadruple-zeta basis, in the DFT code (21 atoms): 9 s on one H100.", "MP2 on capped clusters or the adsorbate, in triple- and quadruple-zeta bases, in the DFT code, 2 runs (21 to 49 atoms): 11 to 116 s each on one H200.", "the RPA on PBEsol's orbitals, for capped clusters or the adsorbate, in triple- and quadruple-zeta bases, in the DFT code, 2 runs (21 to 49 atoms): 11 to 114 s each on one H200.", "CCSD(T) on capped clusters or the free adsorbate, in a triple-zeta basis, in the DFT code, 2 runs (21 to 49 atoms): 15 to 45 s each on one H200.", "the RPA on PBEsol's orbitals, in the DFT code, 2 runs (112 to 133 atoms): 93 to 97 s each on one H200.", "the RPA on PBEsol's orbitals, for the free adsorbate, in the DFT code (21 atoms): 56 s on one H200."]}